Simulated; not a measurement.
{"formula": "Ba2HgTe2F2", "space_group": "P-4m2", "property": "electric field gradients and quadrupole couplings", "method": {"name": "r²SCAN+rVV10", "program": "dft", "known_error": "These runs use's own PAW data, which differ from the ground state's."}, "notes": ["The gradients are for atoms at rest. Vzz is the tensor's principal value of largest size. A coupling is the size of eQVzz/h, for the isotope's tabulated quadrupole moment Q (Stone, IAEA, INDC(NDS)-0833, 2021). A site's number counts its element's sites in the structure's order.", "Spin–orbit coupling is left out, which can move the gradients at and beside Hg and Te. In our tests it moved some heavy elements' by next to nothing, and Bi's in Bi₂Se₃ by over half.", "We haven't compared a gradient at Hg with measurement, so the known error doesn't cover it.", "The remaining notes are on the crystal's structure and ground state.", "The gap in r²SCAN+rVV10 is typically 20 to 30% too narrow, by our tests.", "With spin–orbit coupling a gap in r²SCAN+rVV10 is usually too narrow, so it needn't be nearer the real one than the gap without."], "structure": {"cell": {"a": 4.534, "c": 9.459}, "sites": [["Ba", "2g", 0, 0.5, 0.3528], ["Hg", "1a", 0, 0, 0], ["Te", "2g", 0, 0.5, 0.8179], ["F", "1c", 0.5, 0.5, 0.5], ["F", "1d", 0, 0, 0.5]], "relaxed_in": "r²SCAN+rVV10", "starting_structure": "a calculated one from the Open Quantum Materials Database"}, "values": {"sites": {"Ba": {"Vzz_1e21_V_per_m2": 6.65, "asymmetry": 0.67, "isotope": "137Ba", "quadrupole_coupling_size_MHz": 38.0, "highest_NQR_line_MHz": 20.4}, "Hg": {"Vzz_1e21_V_per_m2": -2.05, "asymmetry": 0.0, "Vzz_axis": "along c", "isotope": "201Hg", "quadrupole_coupling_size_MHz": 19.2, "highest_NQR_line_MHz": 9.61}, "Te": {"Vzz_1e21_V_per_m2": -36.2, "asymmetry": 0.54}, "F1": {"Vzz_1e21_V_per_m2": -0.65, "asymmetry": 0.0}, "F2": {"Vzz_1e21_V_per_m2": -0.105, "asymmetry": 0.0}}}, "ground_state": {"method": "r²SCAN+rVV10", "program": "dft", "energy_above_hull_meV_per_atom": 0, "magnetic_order": "none"}, "run_times": {"this_property": ["r²SCAN+rVV10 single point with electric field gradients (7 atoms, 192 k-points): 13 s on 4 vCPUs (Intel Xeon)."]}}